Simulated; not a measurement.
{"defect": "a vacancy of Al", "place": "3.2 Å into the Al₀.₂₅Ga₀.₇₅N from interface 1, the metal face, (0001), of Al₀.₂₅Ga₀.₇₅N under Si₃N₄", "stack": "Si₃N₄ on the polar faces of Al₀.₂₅Ga₀.₇₅N", "series": ["the Al vacancy in a stack of Si₃N₄ on the polar faces of Al₀.₂₅Ga₀.₇₅N, by its depth at interface 1, the metal face, (0001), of Al₀.₂₅Ga₀.₇₅N under Si₃N₄"], "model": "The clean cell has 292 atoms and is 11.5 × 11.5 Å in the plane. It repeats 12 Å of Al₀.₂₅Ga₀.₇₅N and 11 Å of amorphous Si₃N₄, with no vacuum. In the plane the Al₀.₂₅Ga₀.₇₅N has r²SCAN's lattice constant of GaN (a = 3.184 Å). About a quarter of each plane's cations are Al, at random, but its band edges are an ordered alloy's. The film is one small network of about 3.0 g/cm³, which stands in for the glass. 10% of its atoms are H, which its band edges and permittivity leave out. Interface 1 has ten Ga–N and three Al–N bonds to the film. Interface 2 has seven N–Si bonds to the film, with three threefold N atoms left unbonded to it. Both faces' bonding was chosen by counting electrons, to fill every bond and to offset the crystal's polarisation. In r²SCAN the highest filled level, which lies mostly on N in the film, is 0.5 eV over the channel's valence edge. The cell has one twofold N atom, five fourfold N atoms and one fivefold Si atom. The cell has the bonds of a model of Si₃N₄ on the polar faces of GaN. That is one of 48 networks that were annealed by switching bonds under a model of springs, with 21 H atoms on chosen sorts of site. The learned potential PET-MAD relaxed the lowest, and r²SCAN chose among eight for a low energy, a clean gap, a small field in the channel and a usual density. The cell was aged until 47 anneals and pushes with PET-MAD proposed nothing that r²SCAN put 0.01 eV lower. r²SCAN then relaxed its atoms and its period. A real interface has many local structures, and this is only one.", "method": "Plane-wave PAW DFT in our DFT code, with waves that fade out about a cutoff of 510 eV and end at 561, the one k-point (¼, ¼, ¼) and 0.01 eV of Gaussian smearing. The meta-GGA r²SCAN and the screened hybrid HSE06 each relaxed all the atoms, at a fixed lattice. The learned potential PET-MAD, which knows no charge, relaxed 80 starts near this site and proposed 20 forms. Rough neutral single points, and then the relaxed states' orbitals, suggested which charges could be stable with the Fermi level between about 0.0 and 4.0 eV on HSE06's scale below. No charge past ±4 was tried, nor past ±2 in a cell that differs from the clean one only by an O atom or an added H. r²SCAN relaxed the likeliest forms, and some that were built by rule, with the charge +3, +2, +1, 0, −1, −2 or −3. In each charge that it held, it also relaxed any new form among the lowest two that another learned potential found from those forms and 32 or more distortions. That search had two rounds, whose starts and forms are counted together, repeats included. The second had more and other distortions, and handed up to twice as many forms to r²SCAN. HSE06 relaxed the lowest of them and further starts, with the charge +2, +1, 0, −1, −2 or −3. Each charge's lowest state was then solved again, in every functional, with a free spin and a search for lower electronic states. A charge counts only if it stays at the defect. Its periodic images are removed by this study's own solution of Komsa and Pasquarello's model, with a Gaussian charge and a fitted dipole between layers of calculated permittivity, lined up at the far atoms. As a check, HSE06 relaxed each state again in a cell of twice the area, without that search. A layer's band edges are calculated apart, in the same functional on a k-mesh, and lined up by the potential at its inner atoms. They are the bulk material's, and lack a thin layer's confinement, though a monolayer's are those of the lone sheet. A crystal's have r²SCAN's shift from spin–orbit coupling, which nothing else has, and a glass's lie in the tails of its bands. No energy has vibrations or temperature.", "known_errors": "Against 10 measured levels of dangling bonds at Si and SiC under SiO₂, HSE06 was 0.58 eV off on average (28% of the gap). That failed our check, as it did no better between like cases than predicting no change. On Si its +1/0 levels were on average 0.31 eV too low (28%), and its 0/−1 levels 0.13 eV too high (12%). On SiC those of a C adatom over a second-layer C, which may not be the measured centre, were 2.01 eV too high (62%). On the hollow site, which was tried afterwards, its +1/0 level was 0.43 eV too low (13%), and its 0/−1 level 0.92 eV too high (28%). Against 46 measured levels of main-group defects in bulk crystals, placed in the middle of such stacks' channels, HSE06 gave a value for 43, and was 0.13 eV off on average (7% of the gap). That missed our marks, but beat predicting no change between like cases. Against 24 measured levels of transition metals placed likewise, HSE06 was 0.18 eV off on average (13% of the gap). That passed our check. Against 9 measured levels in insulators, which are less surely assigned, HSE06 gave a value for 7, and was 0.54 eV off on average (8% of the insulator's calculated gap), mostly too low. That missed our marks, but beat predicting no change between like cases. Against 36 measured valence offsets at insulators, HSE06 was 0.73 eV off on average (36% of their size), mostly too low. That missed our marks, but beat predicting no change between like cases. HSE06's isotropic hyperfine couplings were a median of 22% from 9 measured ones. That missed our marks, but beat predicting no change between like cases. This stack's HSE06 barrier for holes from Al₀.₂₅Ga₀.₇₅N into amorphous Si₃N₄, at its (0001) face, is 0.83 eV (19% of the latter layer's calculated gap) under one laboratory's measurement. This stack's HSE06 barrier for electrons from Al₀.₂₅Ga₀.₇₅N into amorphous Si₃N₄, at its (0001) face, is 0.70 eV (94%) over one laboratory's measurement. At the nitride's K centre (a dangling bond on Si with three N behind it), HSE06 had the neutral's spin on that Si, as measured, at 6 of 6 sites, and the measured negative U at 2 of 6 sites (with no value at 1). The mean of its two levels was 1.22 eV too low (27% of the gap). This is no independent check. A 4×4 k-mesh moved r²SCAN's formation energies of seven defects by up to 0.03 eV (about 1%) in a stack on Si that is 12 Å wide, and a Si vacancy's by 0.18 eV (about 5%) in one of 11 Å. The search for forms had one round unless the method says two, and it can miss a lower one, above all in a glass. After one round, a harder search put some charge over 0.1 eV lower in r²SCAN in 18 of 70 random defects, by 0.55 eV on average (19% of those formation energies) and up to 1.3. After two, a third round did so in 8 of 50 others, by 0.47 eV on average (23% of those formation energies) and up to 1.0. A state with fewer than two unpaired electrons had our DFT code's light search for lower electronic states, and its standard one lowered none of 180 such states. In 139 defects, VASP's r²SCAN levels on the same structures differed by 0.02 eV on average (0.8% of the first layer's HSE06 gap).", "notes": ["In r²SCAN charge −3 lies 0.15 eV lower, by its relaxation alone, once the defect has moved to a site nearby, which isn't counted here.", "In HSE06's charge −1, −2 and −3 one of the stack's own H atoms has left its bond (Ga137–H160), which makes another defect. Its energy and levels include that reaction.", "HSE06's charge +1 has opposed spins, and is a broken-symmetry state.", "In HSE06 the valence band of amorphous Si₃N₄ reaches into the gap of Al₀.₂₅Ga₀.₇₅N, to 0.78 eV, so a level or a Fermi level under that lies in that band."], "conventions": "Edges, levels and orbitals count from each functional's own valence edge of Al₀.₂₅Ga₀.₇₅N, where that layer comes nearest to the defect. A formation energy has the Fermi level there, and exchanges atoms with fcc Al. A solid element has its r²SCAN structure, a dense k-mesh, and no spin unless it's Cr, Mn, Fe, Co or Ni. A hybrid's energy for a metal is a doubtful zero, as the program often warned there of an unstable state, and its search lowered Co and Ni by 0.1 to 0.3 eV an atom. Atoms keep their numbers in the clean stack. The near atoms' places count from the defect's centre, with z across the layers. Each is at its periodic image nearest that, so a bond may cross the cell's edge. An IAO charge is an atom's charge in our DFT code's intrinsic atomic orbitals. A distortion includes any shift of whole layers against each other, which so small a cell can exaggerate.", "the_site_in_the_clean_stack_in_HSE06": {"atoms": [{"atom": "Al106", "bonds_angstrom": ["N 1.899", "N 1.903", "N 1.912", "N 1.923"], "bond_angles_degrees": [108.0, 108.9, 109.1, 109.6, 110.5, 110.6], "iao_charge": 1.07}], "distances_between_its_neighbours_angstrom": [3.09, 3.1, 3.12, 3.12, 3.12, 3.15]}, "band_edges_eV": {"HSE06": {"Al₀.₂₅Ga₀.₇₅N": {"valence": 0.0, "conduction": 3.72}, "amorphous Si₃N₄": {"valence": 0.78, "conduction": 5.23}}, "HISS": {"Al₀.₂₅Ga₀.₇₅N": {"valence": 0.0, "conduction": 4.6}, "amorphous Si₃N₄": {"valence": 0.71, "conduction": 5.98}}, "TASK": {"Al₀.₂₅Ga₀.₇₅N": {"valence": 0.0, "conduction": 3.68}, "amorphous Si₃N₄": {"valence": 0.88, "conduction": 5.39}}, "r²SCAN": {"Al₀.₂₅Ga₀.₇₅N": {"valence": 0.0, "conduction": 2.9}, "amorphous Si₃N₄": {"valence": 0.84, "conduction": 4.39}}, "G₀W₀ from HSE06, in the bulk crystal, on HSE06's scale, with no like correction to the defect's levels": {"known_error": "G₀W₀'s edges aren't shown to be better than the hybrids'. It has no vertex terms or vibrations, its gap of Si is 1.41 eV, or 26% over the 1.12 measured at room temperature, and a start from r²SCAN made seven crystals' gaps 6 to 15% narrower.", "Al₀.₂₅Ga₀.₇₅N": {"valence": -0.83, "conduction": 3.66}}}, "lowest held charges as the Fermi level rises through the gap of Al₀.₂₅Ga₀.₇₅N": {"HSE06": ["+1", "0", "−1", "−2", "−3"], "HISS": ["+1", "0", "−1", "−2", "−3"], "TASK": ["+1", "0", "−1", "−2", "−3"], "r²SCAN": ["0", "−1", "−2", "−3"]}, "charge_transition_levels": [{"charges": "+1/0", "eV": {"HSE06": 0.9, "HISS": 1.45, "TASK": 0.28}, "against Al₀.₂₅Ga₀.₇₅N": {"in the gap": ["HSE06", "HISS", "TASK"]}, "in_HSE06": {"both_charges_can_be_the_lowest": true, "mass_weighted_distortion_angstrom_root_u": 2.0, "from the edges of Al₀.₂₅Ga₀.₇₅N, eV": {"over_valence": 0.9, "under_conduction": 2.82}, "from the edges of amorphous Si₃N₄, eV": {"over_valence": 0.12, "under_conduction": 4.32}, "at the fixed atoms of charge +1": {"vertical_level_eV": 1.37, "relaxation_energy_eV": 0.47}, "at the fixed atoms of charge 0": {"vertical_level_eV": 0.38, "relaxation_energy_eV": 0.52}, "eV in a cell of twice the area": 0.9}}, {"charges": "0/−1", "eV": {"HSE06": 1.42, "HISS": 1.83, "TASK": 0.94, "r²SCAN": 0.97}, "against Al₀.₂₅Ga₀.₇₅N": {"in the gap": ["HSE06", "HISS", "TASK", "r²SCAN"]}, "in_HSE06": {"both_charges_can_be_the_lowest": true, "mass_weighted_distortion_angstrom_root_u": 4.3, "note": "The two charges differ in their bonds, so the distortion and any relaxation energy include that rebonding, which may have a barrier.", "from the edges of Al₀.₂₅Ga₀.₇₅N, eV": {"over_valence": 1.42, "under_conduction": 2.3}, "from the edges of amorphous Si₃N₄, eV": {"over_valence": 0.64, "under_conduction": 3.81}, "at the fixed atoms of charge 0": {"vertical_level_eV": 2.14, "relaxation_energy_eV": 0.72}, "eV in a cell of twice the area": 1.46}}, {"charges": "−1/−2", "eV": {"HSE06": 1.82, "HISS": 2.31, "TASK": 1.3, "r²SCAN": 1.36}, "against Al₀.₂₅Ga₀.₇₅N": {"in the gap": ["HSE06", "HISS", "TASK", "r²SCAN"]}, "in_HSE06": {"both_charges_can_be_the_lowest": true, "mass_weighted_distortion_angstrom_root_u": 3.3, "from the edges of Al₀.₂₅Ga₀.₇₅N, eV": {"over_valence": 1.82, "under_conduction": 1.9}, "from the edges of amorphous Si₃N₄, eV": {"over_valence": 1.04, "under_conduction": 3.4}, "at the fixed atoms of charge −1": {"vertical_level_eV": 2.5, "relaxation_energy_eV": 0.67}, "eV in a cell of twice the area": 1.88}}, {"charges": "−2/−3", "eV": {"HSE06": 2.27, "HISS": 2.78, "TASK": 1.74, "r²SCAN": 1.78}, "against Al₀.₂₅Ga₀.₇₅N": {"in the gap": ["HSE06", "HISS", "TASK", "r²SCAN"]}, "in_HSE06": {"both_charges_can_be_the_lowest": true, "from the edges of Al₀.₂₅Ga₀.₇₅N, eV": {"over_valence": 2.27, "under_conduction": 1.46}, "from the edges of amorphous Si₃N₄, eV": {"over_valence": 1.48, "under_conduction": 2.96}, "at the fixed atoms of charge −2": {"vertical_level_eV": 3.0, "relaxation_energy_eV": 0.74}, "eV in a cell of twice the area": 2.26}}], "U = E(q+1) + E(q−1) − 2E(q), in eV, by q": {"0": {"HSE06": 0.52, "HISS": 0.38, "TASK": 0.66}, "−1": {"HSE06": 0.4, "HISS": 0.49, "TASK": 0.36, "r²SCAN": 0.39}, "−2": {"HSE06": 0.44, "HISS": 0.47, "TASK": 0.44, "r²SCAN": 0.43}}, "charge_states": [{"charge": "+1", "formation_energy_eV": {"HSE06": 8.45, "HISS": 8.15}, "in_HSE06": {"net_spin_moment_mu_B": 0, "atoms": [{"atom": "N97", "bonds_angstrom": {"Ga120": 1.934, "Ga111": 1.94, "Ga82": 1.964}, "bond_angles_degrees": [114.4, 116.0, 117.3], "iao_charge": -0.57, "iao_charge_in_the_clean_stack": -0.9}, {"atom": "N92", "bonds_angstrom": {"Al109": 1.897, "Ga117": 1.937, "Ga77": 1.951}, "bond_angles_degrees": [111.6, 116.4, 119.8], "iao_charge": -0.63, "iao_charge_in_the_clean_stack": -0.96}, {"atom": "N91", "bonds_angstrom": {"Ga114": 1.939, "Ga107": 1.942, "Ga76": 1.956}, "bond_angles_degrees": [114.2, 114.8, 117.6], "iao_charge": -0.58, "iao_charge_in_the_clean_stack": -0.91}, {"atom": "N121", "bonds_angstrom": {"Al136": 1.885, "Ga137": 1.936, "Ga142": 1.962}, "bond_angles_degrees": [112.7, 120.1, 121.7], "iao_charge": -0.66, "iao_charge_in_the_clean_stack": -0.95}], "distances_across_the_defect_angstrom": {"N92–N91": 3.6, "N97–N91": 3.62, "N97–N92": 3.63, "N97–N121": 3.73, "N91–N121": 3.75, "N92–N121": 3.75}, "largest_move_of_a_host_atom_angstrom": {"within 5 Å": 0.44, "beyond": 0.06}, "hirshfeld_spins": {"N97": 0.77, "N91": -0.76, "N92": 0.76, "N121": -0.68}, "localised_orbitals": [{"eV": 1.49, "spin": "down", "filling": 0.0, "share_on_the_near_atoms": 0.83, "largest_shares": {"N92": 0.38, "N97": 0.32}}, {"eV": 1.56, "spin": "up", "filling": 0.0, "share_on_the_near_atoms": 0.8, "largest_shares": {"N91": 0.56, "N121": 0.11}}, {"eV": 1.94, "spin": "down", "filling": 0.0, "share_on_the_near_atoms": 0.83, "largest_shares": {"N97": 0.39, "N92": 0.34}}], "included_correction_for_periodic_images_eV": 0.11, "near_atoms_angstrom": {"N97": [-0.51, -2.0, -0.75], "N92": [1.98, 0.64, -0.75], "N91": [-1.52, 1.48, -0.76], "N121": [-0.03, 0.02, 2.36], "Al136": [-1.4, 1.31, 2.45], "Ga120": [-2.25, -2.22, 0.07], "Ga117": [3.06, -0.82, -0.08], "Ga111": [0.92, -3.09, -0.02], "Ga137": [1.82, 0.54, 2.61], "Ga77": [1.74, 0.52, -2.68], "Al109": [2.2, 2.38, -0.03], "Ga82": [-0.45, -1.78, -2.7], "Ga107": [-0.86, 3.15, -0.02], "N61": [-0.03, 0.02, -3.27], "Ga114": [-3.18, 0.78, -0.04], "Ga76": [-1.35, 1.31, -2.7], "Ga142": [-0.35, -1.86, 2.81]}}, "change of HSE06's formation energy in a cell of twice the area, eV": -0.01}, {"charge": "0", "formation_energy_eV": {"HSE06": 9.35, "HISS": 9.6, "r²SCAN": 9.04}, "in_HSE06": {"net_spin_moment_mu_B": 3, "atoms": [{"atom": "N97", "bonds_angstrom": {"Ga120": 1.925, "Ga111": 1.931, "Ga82": 1.95}, "bond_angles_degrees": [114.7, 116.3, 116.8], "iao_charge": -0.58, "iao_charge_in_the_clean_stack": -0.9}, {"atom": "N92", "bonds_angstrom": {"Al109": 1.889, "Ga117": 1.927, "Ga77": 1.937}, "bond_angles_degrees": [111.6, 116.1, 120.1], "iao_charge": -0.64, "iao_charge_in_the_clean_stack": -0.96}, {"atom": "N91", "bonds_angstrom": {"Ga114": 1.882, "Ga107": 1.883, "Ga76": 1.896}, "bond_angles_degrees": [109.7, 110.1, 113.8], "iao_charge": -0.88, "iao_charge_in_the_clean_stack": -0.91}, {"atom": "N121", "bonds_angstrom": {"Al136": 1.882, "Ga137": 1.926, "Ga142": 1.952}, "bond_angles_degrees": [113.8, 120.7, 122.1], "iao_charge": -0.66, "iao_charge_in_the_clean_stack": -0.95}], "distances_across_the_defect_angstrom": {"N92–N91": 3.45, "N97–N91": 3.46, "N97–N92": 3.61, "N91–N121": 3.62, "N97–N121": 3.76, "N92–N121": 3.77}, "largest_move_of_a_host_atom_angstrom": {"within 5 Å": 0.47, "beyond": 0.1}, "hirshfeld_spins": {"N97": 0.74, "N92": 0.73, "N121": 0.68, "N91": 0.15}, "hyperfine_couplings_MHz": [{"atom": "H159", "isotope": "H-1", "isotropic": 83.0, "principal_values": [81.2, 83.2, 84.7]}, {"atom": "N97", "isotope": "N-14", "isotropic": 12.1, "principal_values": [-0.7, -0.7, 37.6]}, {"atom": "N92", "isotope": "N-14", "isotropic": 11.1, "principal_values": [-1.6, -1.4, 36.2]}, {"atom": "N121", "isotope": "N-14", "isotropic": 8.8, "principal_values": [-3.3, -3.1, 32.8]}], "localised_orbitals": [{"eV": 0.11, "spin": "up", "filling": 1.0, "share_on_the_near_atoms": 0.36, "largest_shares": {"N91": 0.28, "N7": 0.06, "N100": 0.04}}, {"eV": 0.48, "spin": "down", "filling": 1.0, "share_on_the_near_atoms": 0.54, "largest_shares": {"N91": 0.38, "N5": 0.12}}, {"eV": 1.91, "spin": "down", "filling": 0.0, "share_on_the_near_atoms": 0.8, "largest_shares": {"N92": 0.26, "N97": 0.21, "N91": 0.12, "N121": 0.1}}, {"eV": 2.31, "spin": "down", "filling": 0.0, "share_on_the_near_atoms": 0.83, "largest_shares": {"N97": 0.37, "N92": 0.35}}, {"eV": 2.42, "spin": "down", "filling": 0.0, "share_on_the_near_atoms": 0.75, "largest_shares": {"N121": 0.5, "H159": 0.1, "N97": 0.1}}], "included_correction_for_periodic_images_eV": 0.0, "near_atoms_angstrom": {"N91": [-1.39, 1.35, -0.68], "N97": [-0.5, -1.99, -0.75], "N92": [1.98, 0.64, -0.75], "N121": [-0.02, 0.02, 2.39], "Al136": [-1.39, 1.31, 2.42], "Ga120": [-2.24, -2.2, 0.05], "Ga117": [3.05, -0.81, -0.08], "Ga76": [-1.34, 1.3, -2.57], "Ga107": [-0.88, 3.06, -0.06], "Ga114": [-3.09, 0.81, -0.08], "Ga137": [1.83, 0.54, 2.59], "Ga111": [0.92, -3.08, -0.02], "Ga77": [1.73, 0.52, -2.67], "Al109": [2.19, 2.38, -0.04], "Ga82": [-0.45, -1.76, -2.68], "N61": [-0.03, 0.02, -3.28], "Ga142": [-0.35, -1.86, 2.8]}}, "change of HSE06's formation energy in a cell of twice the area, eV": -0.01, "higher_forms_without_the_electronic_search": {"HSE06": [{"eV_higher": 0.01, "net_spin_moment_mu_B": 1}], "r²SCAN": [{"eV_higher": 0.05, "net_spin_moment_mu_B": 1, "new_bonds_angstrom": {"H160–Si201": 1.83}}, {"eV_higher": 0.09, "net_spin_moment_mu_B": 1, "new_bonds_angstrom": {"H160–Si201": 1.84}}]}}, {"charge": "−1", "formation_energy_eV": {"HSE06": 10.77, "HISS": 11.43, "r²SCAN": 10.0}, "in_HSE06": {"net_spin_moment_mu_B": 2, "atoms": [{"atom": "N97", "bonds_angstrom": {"Ga120": 1.93, "Ga111": 1.934, "Ga82": 1.947}, "bond_angles_degrees": [114.9, 116.3, 118.0], "iao_charge": -0.57, "iao_charge_in_the_clean_stack": -0.9}, {"atom": "N92", "bonds_angstrom": {"Al109": 1.826, "Ga77": 1.874, "Ga117": 1.875}, "bond_angles_degrees": [107.2, 112.1, 118.3], "iao_charge": -0.97, "iao_charge_in_the_clean_stack": -0.96}, {"atom": "N91", "bonds_angstrom": {"Ga107": 1.93, "Ga114": 1.93, "Ga76": 1.934}, "bond_angles_degrees": [115.7, 115.8, 117.2], "iao_charge": -0.58, "iao_charge_in_the_clean_stack": -0.91}, {"atom": "N121", "bonds_angstrom": {"Ga137": 1.823, "Al136": 1.827, "Ga142": 1.873}, "bond_angles_degrees": [113.6, 121.2, 122.5], "iao_charge": -0.97, "iao_charge_in_the_clean_stack": -0.95}, {"atom": "Ga137", "bonds_angstrom": {"N121": 1.823, "N124": 1.938, "N132": 1.939}, "bond_angles_degrees": [116.2, 118.3, 120.9], "iao_charge": 0.87, "iao_charge_in_the_clean_stack": 0.7}, {"atom": "H160", "bonds_angstrom": {"Si201": 1.563}, "iao_charge": -0.21, "iao_charge_in_the_clean_stack": -0.17}], "distances_across_the_defect_angstrom": {"N92–N91": 3.5, "N97–N92": 3.53, "N97–N91": 3.64, "N92–N121": 3.66, "N97–N121": 3.74, "N91–N121": 3.74}, "new_bonds_angstrom": {"H160–Si201": 1.56}, "broken_bonds_angstrom": {"Ga137–H160": 2.2}, "largest_move_of_a_host_atom_angstrom": {"within 5 Å": 0.45, "beyond": 0.27}, "hirshfeld_spins": {"N97": 0.76, "N91": 0.75}, "hyperfine_couplings_MHz": [{"atom": "N97", "isotope": "N-14", "isotropic": 18.1, "principal_values": [-1.6, -1.5, 57.4]}, {"atom": "N91", "isotope": "N-14", "isotropic": 18.0, "principal_values": [-1.5, -1.4, 56.9]}, {"atom": "N92", "isotope": "N-14", "isotropic": 4.0, "principal_values": [2.3, 2.6, 7.1]}, {"atom": "N104", "isotope": "N-14", "isotropic": 3.5, "principal_values": [2.3, 2.5, 5.8]}], "localised_orbitals": [{"eV": 0.81, "spin": "up", "filling": 1.0, "share_on_the_near_atoms": 0.43, "largest_shares": {"N121": 0.25, "N92": 0.12, "N261": 0.11, "H159": 0.07}}, {"eV": 0.94, "spin": "down", "filling": 1.0, "share_on_the_near_atoms": 0.71, "largest_shares": {"N121": 0.31, "N92": 0.3, "H159": 0.07}}, {"eV": 2.28, "spin": "down", "filling": 0.0, "share_on_the_near_atoms": 0.83, "largest_shares": {"N91": 0.35, "N97": 0.31}}, {"eV": 2.62, "spin": "down", "filling": 0.0, "share_on_the_near_atoms": 0.83, "largest_shares": {"N97": 0.39, "N91": 0.34}}], "included_correction_for_periodic_images_eV": 0.07, "near_atoms_angstrom": {"N92": [1.87, 0.61, -0.68], "N97": [-0.5, -2.01, -0.75], "N91": [-1.52, 1.48, -0.77], "N121": [-0.07, 0.02, 2.36], "Ga137": [1.68, 0.5, 2.25], "Ga117": [3.03, -0.76, -0.14], "Ga77": [1.75, 0.53, -2.55], "Ga120": [-2.23, -2.21, 0.08], "Al136": [-1.39, 1.27, 2.57], "Al109": [2.2, 2.31, -0.09], "Ga111": [0.93, -3.08, -0.01], "Ga107": [-0.84, 3.11, 0.0], "Ga82": [-0.43, -1.77, -2.68], "Ga114": [-3.16, 0.78, -0.02], "Ga76": [-1.33, 1.3, -2.68], "N61": [-0.01, 0.02, -3.28], "Ga142": [-0.33, -1.79, 2.77], "N132": [2.98, -0.87, 1.82], "N124": [2.19, 2.32, 1.84], "H160": [2.36, 0.84, 4.31], "Si201": [3.69, 0.81, 5.15]}}, "change of HSE06's formation energy in a cell of twice the area, eV": 0.04, "higher_forms_without_the_electronic_search": {"r²SCAN": [{"eV_higher": 0.67, "net_spin_moment_mu_B": 0, "new_bonds_angstrom": {"H160–Si201": 1.66}}]}}, {"charge": "−2", "formation_energy_eV": {"HSE06": 12.6, "HISS": 13.74, "r²SCAN": 11.36}, "in_HSE06": {"net_spin_moment_mu_B": 1, "atoms": [{"atom": "N97", "bonds_angstrom": {"Ga120": 1.851, "Ga82": 1.861, "Ga111": 1.861}, "bond_angles_degrees": [112.1, 113.6, 115.0], "iao_charge": -0.91, "iao_charge_in_the_clean_stack": -0.9}, {"atom": "N92", "bonds_angstrom": {"Al109": 1.822, "Ga117": 1.885, "Ga77": 1.892}, "bond_angles_degrees": [104.7, 110.7, 122.5], "iao_charge": -0.98, "iao_charge_in_the_clean_stack": -0.96}, {"atom": "N91", "bonds_angstrom": {"Ga114": 1.927, "Ga107": 1.928, "Ga76": 1.929}, "bond_angles_degrees": [115.4, 116.1, 118.0], "iao_charge": -0.57, "iao_charge_in_the_clean_stack": -0.91}, {"atom": "N121", "bonds_angstrom": {"Ga137": 1.811, "Al136": 1.816, "Ga142": 1.87}, "bond_angles_degrees": [114.3, 122.3, 122.9], "iao_charge": -0.97, "iao_charge_in_the_clean_stack": -0.95}, {"atom": "Ga137", "bonds_angstrom": {"N121": 1.811, "N132": 1.937, "N124": 1.944}, "bond_angles_degrees": [117.4, 120.6, 121.8], "iao_charge": 0.89, "iao_charge_in_the_clean_stack": 0.7}, {"atom": "H160", "bonds_angstrom": {"Si201": 1.509}, "iao_charge": -0.19, "iao_charge_in_the_clean_stack": -0.17}], "distances_across_the_defect_angstrom": {"N97–N92": 3.47, "N97–N91": 3.54, "N92–N91": 3.55, "N92–N121": 3.64, "N97–N121": 3.64, "N91–N121": 3.73}, "new_bonds_angstrom": {"H160–Si201": 1.51}, "broken_bonds_angstrom": {"Ga137–H160": 2.6}, "largest_move_of_a_host_atom_angstrom": {"within 5 Å": 0.61, "beyond": 0.52}, "hirshfeld_spins": {"N91": 0.75}, "hyperfine_couplings_MHz": [{"atom": "N91", "isotope": "N-14", "isotropic": 36.8, "principal_values": [-2.4, -2.3, 115.0]}, {"atom": "Ga107", "isotope": "Ga-69", "isotropic": -106.0, "principal_values": [-107.4, -106.8, -103.8]}, {"atom": "Ga76", "isotope": "Ga-69", "isotropic": -100.9, "principal_values": [-106.1, -102.5, -94.1]}, {"atom": "Ga114", "isotope": "Ga-69", "isotropic": -102.3, "principal_values": [-103.9, -102.7, -100.2]}], "localised_orbitals": [{"eV": 1.15, "spin": "up", "filling": 1.0, "share_on_the_near_atoms": 0.71, "largest_shares": {"N121": 0.34, "N92": 0.25, "H159": 0.07}}, {"eV": 1.19, "spin": "down", "filling": 1.0, "share_on_the_near_atoms": 0.73, "largest_shares": {"N121": 0.35, "N92": 0.27, "H159": 0.07}}, {"eV": 1.31, "spin": "up", "filling": 1.0, "share_on_the_near_atoms": 0.77, "largest_shares": {"N97": 0.54, "N121": 0.09}}, {"eV": 1.38, "spin": "down", "filling": 1.0, "share_on_the_near_atoms": 0.78, "largest_shares": {"N97": 0.54, "N121": 0.08}}, {"eV": 2.84, "spin": "down", "filling": 0.0, "share_on_the_near_atoms": 0.83, "largest_shares": {"N91": 0.69}}], "included_correction_for_periodic_images_eV": 0.37, "near_atoms_angstrom": {"N97": [-0.47, -1.89, -0.71], "N92": [1.92, 0.63, -0.62], "N91": [-1.52, 1.49, -0.76], "N121": [-0.09, 0.03, 2.35], "Ga137": [1.62, 0.48, 1.95], "Ga120": [-2.14, -2.2, 0.03], "Ga77": [1.73, 0.52, -2.5], "Ga111": [0.86, -3.02, -0.06], "Ga82": [-0.44, -1.78, -2.57], "Ga117": [3.07, -0.79, -0.17], "Al136": [-1.39, 1.28, 2.57], "Ga107": [-0.83, 3.12, 0.0], "Al109": [2.23, 2.35, -0.1], "Ga114": [-3.15, 0.76, -0.03], "Ga76": [-1.32, 1.29, -2.67], "N61": [-0.01, 0.01, -3.27], "Ga142": [-0.34, -1.78, 2.74], "N132": [2.99, -0.88, 1.79], "N124": [2.19, 2.34, 1.81], "H160": [2.36, 0.89, 4.41], "Si201": [3.67, 0.81, 5.15]}}, "change of HSE06's formation energy in a cell of twice the area, eV": 0.09}, {"charge": "−3", "formation_energy_eV": {"HSE06": 14.86, "HISS": 16.52, "r²SCAN": 13.14}, "in_HSE06": {"net_spin_moment_mu_B": 0, "atoms": [{"atom": "N97", "bonds_angstrom": {"Ga120": 1.847, "Ga111": 1.848, "Ga82": 1.853}, "bond_angles_degrees": [113.4, 114.5, 115.2], "iao_charge": -0.91, "iao_charge_in_the_clean_stack": -0.9}, {"atom": "N92", "bonds_angstrom": {"Al109": 1.838, "Ga117": 1.898, "Ga77": 1.918, "Ga137": 2.312}, "bond_angles_degrees": [81.5, 81.6, 103.5, 108.0, 125.5, 162.2], "iao_charge": -0.96, "iao_charge_in_the_clean_stack": -0.96}, {"atom": "N91", "bonds_angstrom": {"Ga107": 1.848, "Ga114": 1.849, "Ga76": 1.849}, "bond_angles_degrees": [112.9, 113.6, 115.8], "iao_charge": -0.92, "iao_charge_in_the_clean_stack": -0.91}, {"atom": "N121", "bonds_angstrom": {"Ga137": 1.815, "Al136": 1.816, "Ga142": 1.857}, "bond_angles_degrees": [115.1, 121.9, 123.0], "iao_charge": -0.98, "iao_charge_in_the_clean_stack": -0.95}, {"atom": "Ga137", "bonds_angstrom": {"N121": 1.815, "N132": 1.963, "N124": 1.974, "N92": 2.312}, "bond_angles_degrees": [85.6, 87.3, 115.7, 119.0, 119.4, 120.3], "iao_charge": 0.89, "iao_charge_in_the_clean_stack": 0.7}, {"atom": "H160", "bonds_angstrom": {"Si201": 1.494}, "iao_charge": -0.18, "iao_charge_in_the_clean_stack": -0.17}], "distances_across_the_defect_angstrom": {"N97–N92": 3.5, "N92–N91": 3.5, "N97–N91": 3.5, "N92–N121": 3.59, "N91–N121": 3.64, "N97–N121": 3.65}, "new_bonds_angstrom": {"N92–Ga137": 2.31, "H160–Si201": 1.49}, "broken_bonds_angstrom": {"Ga137–H160": 2.87}, "largest_move_of_a_host_atom_angstrom": {"within 5 Å": 0.84, "beyond": 0.53}, "localised_orbitals": [{"eV": 1.49, "spin": "both", "filling": 1.0, "share_on_the_near_atoms": 0.75, "largest_shares": {"N92": 0.23, "N121": 0.21, "N97": 0.12, "N91": 0.1}}, {"eV": 1.73, "spin": "both", "filling": 1.0, "share_on_the_near_atoms": 0.77, "largest_shares": {"N121": 0.33, "N97": 0.19, "N91": 0.15}}, {"eV": 1.89, "spin": "both", "filling": 1.0, "share_on_the_near_atoms": 0.78, "largest_shares": {"N91": 0.35, "N97": 0.31}}], "included_correction_for_periodic_images_eV": 0.9, "near_atoms_angstrom": {"N97": [-0.45, -1.93, -0.71], "N92": [1.94, 0.62, -0.56], "N91": [-1.46, 1.43, -0.72], "N121": [-0.08, 0.03, 2.35], "Ga137": [1.57, 0.46, 1.72], "Ga77": [1.71, 0.52, -2.46], "Ga120": [-2.13, -2.18, 0.02], "Ga82": [-0.44, -1.77, -2.56], "Al136": [-1.39, 1.27, 2.53], "Ga111": [0.87, -3.04, -0.06], "Ga76": [-1.34, 1.3, -2.56], "Ga107": [-0.88, 3.05, -0.04], "Ga114": [-3.07, 0.81, -0.06], "Ga117": [3.12, -0.83, -0.18], "N61": [-0.01, 0.02, -3.25], "Ga142": [-0.33, -1.77, 2.72], "Al109": [2.24, 2.38, -0.11], "N132": [2.99, -0.9, 1.76], "N124": [2.18, 2.34, 1.79], "H160": [2.35, 0.9, 4.44], "Si201": [3.66, 0.81, 5.15]}}, "change of HSE06's formation energy in a cell of twice the area, eV": 0.09}], "charges_tried_and_not_held": {"HSE06": {"+2": "the charge or a change of bonds went elsewhere in the stack"}, "r²SCAN": {"+3": "a hole lay in the stack's own filled states, wholly or in part", "+2": "the charge or a change of bonds went elsewhere in the stack", "+1": "the charge or a change of bonds went elsewhere in the stack"}}, "agreement_of_the_functionals": {"formation_energies_of_one_sign": "5 of 5"}, "run_times": ["r²SCAN relaxation in our DFT code, 19 runs (291 to 292 atoms): 58 to 1,538 s each on 16 vCPUs (AMD EPYC, AMD EPYC 9755, Intel Xeon, Intel Xeon 6975P-C).", "search of the defect's forms with the learned potential PET-MAD, 2 runs (291 atoms): 514 to 593 s each on 16 vCPUs (AMD EPYC).", "r²SCAN single point with a search for lower states in our DFT code (292 atoms): 137 s on 16 vCPUs (AMD EPYC).", "r²SCAN rough single points on the proposed forms in our DFT code, 4 runs (291 atoms): 95 to 258 s each on 16 vCPUs (AMD EPYC 9755, Intel Xeon).", "r²SCAN relaxation in our DFT code, 14 runs (291 to 292 atoms): 13 to 28 s each on one H100.", "relaxations with a learned potential, and not DFT, 8 runs (291 atoms): 4 to 20 s each on one shared H100.", "r²SCAN single point with a search for lower states in our DFT code, 4 runs (291 atoms): 12 to 31 s each on one H100.", "HSE06 relaxation in our DFT code, 2 runs (291 to 292 atoms): 342 to 640 s each on 16 vCPUs (AMD EPYC, Intel Xeon).", "HSE06 single point with a search for lower states in our DFT code (292 atoms): 37 s on one H200.", "HSE06 relaxation in our DFT code, 12 runs (291 to 583 atoms): 27 to 112 s each on one H100.", "HSE06 single point with a search for lower states in our DFT code, 14 runs (291 atoms): 36 to 323 s each on one H100.", "HISS single point with a search for lower states in our DFT code, 5 runs (291 atoms): 51 to 100 s each on one H100.", "HISS single point with a search for lower states in our DFT code (292 atoms): 59 s on one H200.", "TASK single point with a search for lower states in our DFT code, 5 runs (291 atoms): 12 to 33 s each on one H100.", "TASK single point with a search for lower states in our DFT code (292 atoms): 134 s on 16 vCPUs (AMD EPYC).", "HSE06 relaxation in our DFT code (584 atoms): 32 s on one H200."]}